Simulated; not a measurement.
{"formula": "Ba4GeI4", "space_group": "C2/m", "property": "electric field gradients and quadrupole couplings", "method": {"name": "r²SCAN+rVV10", "program": "dft", "known_error": "In our tests on 74 crystals, 83 quadrupole couplings of various elements lay typically 10% from the measured ones, and within 25% four times in five, though small ones can be far off."}, "notes": ["The gradients are for atoms at rest. Vzz is the tensor's principal value of largest size. A coupling is the size of eQVzz/h, for the isotope's tabulated quadrupole moment Q (Stone, IAEA, INDC(NDS)-0833, 2021). A site's number counts its element's sites in the structure's order.", "Spin–orbit coupling is left out, which can move the gradients at and beside I. In our tests it moved some heavy elements' by next to nothing, and Bi's in Bi₂Se₃ by over half."], "caution": "The crystal's structure or ground state is in some doubt; see the notes after the results.", "structure": {"cell": {"a": 16.605, "b": 4.936, "c": 11.666, "beta": 118.39}, "sites": [["Ba", "4i", 0.1804, 0, 0.2781], ["Ba", "4i", 0.4176, 0, 0.1007], ["Ge", "2a", 0, 0, 0], ["I", "4i", 0.202, 0, 0.8028], ["I", "4i", 0.3916, 0, 0.578]], "relaxed_in": "r²SCAN+rVV10", "starting_structure": "a calculated one from the Alexandria database"}, "values": {"sites": {"Ba1": {"Vzz_1e21_V_per_m2": -8.83, "asymmetry": 0.03, "isotope": "137Ba", "quadrupole_coupling_size_MHz": 50.4, "highest_NQR_line_MHz": 25.2}, "Ba2": {"Vzz_1e21_V_per_m2": 7.63, "asymmetry": 0.76, "isotope": "137Ba", "quadrupole_coupling_size_MHz": 43.6, "highest_NQR_line_MHz": 23.8}, "Ge": {"Vzz_1e21_V_per_m2": 1.77, "asymmetry": 0.36, "isotope": "73Ge", "quadrupole_coupling_size_MHz": 8.39, "highest_NQR_line_MHz": 1.38}, "I1": {"Vzz_1e21_V_per_m2": -6.3, "asymmetry": 0.23, "Vzz_axis": "at 89° to its shortest bond (to Ba)", "isotope": "127I", "quadrupole_coupling_size_MHz": 105, "highest_NQR_line_MHz": 31.1}, "I2": {"Vzz_1e21_V_per_m2": 3.68, "asymmetry": 0.32, "Vzz_axis": "towards a neighbouring Ba", "isotope": "127I", "quadrupole_coupling_size_MHz": 61.2, "highest_NQR_line_MHz": 18.0}}}, "ground_state": {"method": "r²SCAN+rVV10", "program": "dft", "energy_above_hull_meV_per_atom": 18, "magnetic_order": "none"}, "notes_on_the_results": {"notes": ["By Löwdin's projections, I1's p orbital along the axis of Vzz holds 1.82 electrons, and the two across it 1.76 each on average; I2's p orbital along the axis of Vzz holds 1.76 electrons, and the two across it 1.80 each on average. These counts move charge from anions to cations, so they compare only between sites with like neighbours, and to about 0.03 electron. In our tests an imbalance of under 0.2 electron followed the gradient poorly.", "The remaining notes are on the crystal's structure and ground state.", "In r²SCAN+rVV10, a gap as narrow as this crystal's is often half the real one, or less."]}, "run_times": {"this_property": ["r²SCAN+rVV10 single point with electric field gradients (9 atoms, 108 k-points): 11 s on 16 vCPUs (Intel Xeon).", "r²SCAN+rVV10 single point (9 atoms, 108 k-points): 14 s on 16 vCPUs (Intel Xeon).", "Together these used 6.7 vCPU-minutes."]}}